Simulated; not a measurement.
{"property": "formation energy and charge levels of a defect in a 2D semiconductor or insulator", "host": "monolayer phosphorene (black phosphorus)", "formula": "P", "defect": "an adatom of Si", "symbol": "Si_ad", "series": ["Adatoms on monolayer phosphorene, with what is put in changing", "Monolayers with Si as an adatom, with the host changing"], "method": "Plane-wave PAW DFT in our DFT code, on a free-standing monolayer that repeats only in its plane, with no symmetry and no vibrations. r²SCAN+rVV10 made 99 rough relaxations in a cell of 48 sites at one k-point, from different sites, remade bonds, random moves and net spins, and from the lowest neutral shapes among 120 relaxations in the learned potential PET-MAD and in another. r²SCAN+rVV10 relaxed the lowest few at each charge in the main cell of 144 sites at Γ, and HSE06, which has no dispersion here, relaxed the lowest few of those, and each charge's shape at the next. r²SCAN+rVV10 also tried HSE06's lowest. rev-vdW-DF2 relaxed only r²SCAN+rVV10's lowest, or failing that HSE06's. Each of these three functionals has its own lattice, which is held. Forces were brought under 0.025 eV/Å. The charges from −2 to +2 were tried. The screened hybrid is a single point on HSE06's structure. It is r²SCAN with a share of exact exchange that follows the sheet's calculated screening, from 7% at short range to 100% at long range. Spin–orbit coupling is only in the values that name it, which are single points with any moment along the normal. Each listed charge's lowest state in the main cell was tested by our DFT code's search for lower electronic states. A charged cell is corrected to a lone defect by our own form of the dielectric-slab correction (after Komsa and others, Phys. Rev. X 4, 031044), with r²SCAN+rVV10's static polarisabilities and the far atoms' potentials.", "lab_check_and_known_error": "This kind missed its lab check for levels, sites and ionisation energies, and passed it for the type of doping. The levels were measured by tunnelling in Mo and W dichalcogenides on substrates, while these sheets are free, and are themselves uncertain by 0.1 to 0.35 eV. With spin–orbit shifts added, HSE06's one-electron levels missed 21 measured depths by 0.30 eV on average (14% of the gap, against a mark of 10%), mostly by being shallower, and ordered 87% of clearly different pairs rightly. Its charge transition levels missed 12 by 0.29 eV (15%), the screened hybrid's by 0.27 (14%), and both ordered only 55% rightly. HSE06 had the measured type of doping in 24 of 26 cases, and the site, shape or spin in 10 of 14, some of them measured on thicker crystals, and two hosts' ionisation energies missed by 3% on average. Before doubtful measurements were set aside those were 25 of 29, 10 of 15 and, for three hosts, 6%. No formation energy was checked against a measurement. In r²SCAN+rVV10, and mostly in Mo and W dichalcogenides, a cell about twice as large moved formation energies and levels by 0.02 eV on average (under 1% of the mean energy or gap), though a shallow carrier's can move by 0.2. In that functional VASP repeated 49 formation energies to 0.02 eV on average (0.7% of their mean size), and 99 levels to under 0.01 eV (0.3% of the gap). In 59 cases from across this kind, a search with three times the starts found an HSE06 state that was over 0.1 eV lower (4% of a typical gap) at 10 of 195 charges, by up to 0.85 eV, though at none in a Mo or W dichalcogenide.", "definitions": "A defect counts as named while its guests stay near their sites and no other atom leaves its own by most of a bond. Other defects of the same atoms, such as swaps, weren't searched in full. Charge transition levels are thermodynamic, between the lowest shapes and spins found at each charge, and include the weakly screened energy of charging a sheet in vacuum. Of the band gaps, only the screened hybrid's and G₀W₀'s have that energy too, so a level just beyond another method's edge (a negative depth) can be inside a free sheet's gap. The screened hybrid's depths can be a few tenths of an eV too large, as its gap is mostly wider than G₀W₀'s and lacks spin–orbit coupling. A substrate or a dielectric would narrow the gap, and make donors and acceptors shallower. A carrier spreads over the cell if its mean weight on the outer half of the atoms is over 60% of that on all. A charge that is only such a carrier isn't counted, and a method that doesn't hold a charge has no value for its levels. A defect that is positive at mid-gap acts as a donor, and one that is negative as an acceptor, while a neutral one may still be a deep trap. There two charges are given where a level lies within 0.1 eV, and a neutral defect's spread carrier counts as given up. The screening length is 2π times the in-plane polarisability. One-electron levels are Kohn–Sham eigenvalues above that method's valence band, aligned by the far atoms with no charge correction. They're among the ten bands on either side of the last filled one, less those that spread over the cell. Without spin or spin–orbit coupling each holds two electrons. HSE06's solid reservoirs have r²SCAN+rVV10's cells, which are scaled to its own minimum unless they hold layers, chains or molecules. In a limit that is rich in one of the host's elements, the monolayer sets the other's, and no further compound is considered. A method in which the monolayer is unstable against its elements has no such limits. Heights count from the bent sheet, and nearest atoms are in Å from the defect's middle, with z along the normal. Moments are Hirshfeld's. A small v is a vacancy.", "notes": ["Si_ad(+1) ended with another shape in rev-vdW-DF2 than it started with.", "In r²SCAN+rVV10 the level to the charge +2 lies well inside the valence band, and isn't listed.", "At the charge -1, HSE06 didn't hold a further electron at the defect.", "In HSE06 the level to the charge -2 lies well inside the conduction band, and isn't listed.", "In HSE06 the charge +1 is stable over less than 0.15 eV, which is within the method's error."], "host_values": {"lattice_constants_Å": {"HSE06": [3.284, 4.583], "r²SCAN+rVV10": [3.288, 4.587], "rev-vdW-DF2": [3.309, 4.541]}, "bonds_in_HSE06_Å": {"P–P": [2.2, 2.23]}, "band_gap_eV": {"HSE06": 1.6, "screened hybrid": 2.15, "r²SCAN+rVV10": 1.03, "rev-vdW-DF2": 0.78, "r²SCAN+rVV10 with spin–orbit coupling": 1.03, "G₀W₀ from r²SCAN, on HSE06's structure": 2.18}, "valence_band_from_the_vacuum_eV": {"HSE06": -5.46, "screened hybrid": -5.76, "r²SCAN+rVV10": -5.2, "rev-vdW-DF2": -5.16, "r²SCAN+rVV10 with spin–orbit coupling": -5.2}, "static_screening_length_in_r²SCAN+rVV10_Å": 32.4}, "formation_energy_when_neutral_eV": {"caution": "Some of these results are doubtful; see the notes after them.", "from diamond-structure Si": {"HSE06": 1.85, "r²SCAN+rVV10": 1.92, "rev-vdW-DF2": 1.64}, "notes_on_the_results": {"caution": ["In HSE06 the neutral adatom has moved one of the sheet's atoms 1.2 Å off its site, so this isn't a plain adatom's value."]}}, "energy_released_as_the_free_neutral_atom_joins_the_sheet_eV": {"HSE06": 2.73, "r²SCAN+rVV10": 2.89, "rev-vdW-DF2": 2.98}, "charge_with_the_Fermi_level_at_mid_gap": {"HSE06": "0", "screened hybrid": "0", "r²SCAN+rVV10": "0", "rev-vdW-DF2": "0"}, "charges_stable_within_the_gap": {"HSE06": [1, 0], "screened hybrid": [1, 0]}, "charge_transition_levels": [{"transition": "(+1/0)", "caution": "Some of these results are doubtful; see the notes after them.", "from_the_vacuum_eV": {"HSE06": -5.4, "screened hybrid": -5.32, "r²SCAN+rVV10": -5.29, "rev-vdW-DF2": -5.36, "r²SCAN+rVV10 with spin–orbit coupling": -5.29}, "above_the_valence_band_eV": {"HSE06": 0.06, "screened hybrid": 0.43, "r²SCAN+rVV10": -0.1, "rev-vdW-DF2": -0.2, "r²SCAN+rVV10 with spin–orbit coupling": -0.1}, "below_the_conduction_band_eV": {"HSE06": 1.54, "screened hybrid": 1.72, "r²SCAN+rVV10": 1.13, "rev-vdW-DF2": 0.98, "r²SCAN+rVV10 with spin–orbit coupling": 1.13}, "notes_on_the_results": {"caution": ["In HSE06 the neutral adatom has moved one of the sheet's atoms 1.2 Å off its site, so this level may join two forms."]}}], "agreement_of_the_methods": "HSE06, r²SCAN+rVV10 and rev-vdW-DF2 agree on the sign of the formation energy from the elements, and span 0.28 eV, or 15% of the largest. HSE06, screened hybrid, r²SCAN+rVV10 and rev-vdW-DF2 agree on its charge at mid-gap. From the vacuum, the 4 functionals' (+1/0) levels span 0.11 eV, or 7% of HSE06's gap.", "states": [{"charge": 1, "method": "HSE06", "net_spin_μB": 1, "structure": "One Si lies 1.51 Å beyond the sheet's outer plane of atoms, bridging two atoms, with 2 P at 2.34 Å. The sheet bends by 0.3 Å across the cell.", "largest_moments_μB": ["Si 0.45", "P 0.06", "P 0.06", "P 0.06", "P 0.06"], "Bader_charges_e": ["Si +0.80"], "one_electron_levels_in_the_gap_eV": {"HSE06": ["1.36: up, empty, 94% on P, 6% on Si", "0.99: down, empty, 73% on P, 27% on Si", "1.41: down, empty, 96% on P"], "r²SCAN+rVV10 with spin–orbit coupling": ["0.57: empty", "0.87: empty", "0.90: empty"]}, "charge_correction_eV": 0.61, "nearest_atoms": ["Si 0.00 0.00 2.23", "P -0.69 1.50 0.58", "P 0.70 -1.50 0.58", "P -2.46 -1.52 0.76", "P 2.47 1.52 0.75"]}, {"charge": 0, "method": "HSE06", "net_spin_μB": 0, "structure": "One P lies 0.25 Å outwards and 1.20 Å sideways from a site of P, with 3 P at 2.19, 2.25 and 2.29 Å. From it, that site's other neighbours are 1 P at 3.15 Å. One Si lies 1.27 Å beyond the sheet's outer plane of atoms, in a hollow, with 3 P at 2.31 (×2) and 2.33 Å. Of the host's atoms, these have drawn apart: P–P from 2.20 to 3.19 Å. The sheet bends by 0.3 Å across the cell.", "Bader_charges_e": ["P +0.03", "Si +1.11"], "one_electron_levels_in_the_gap_eV": {"HSE06": [], "r²SCAN+rVV10 with spin–orbit coupling": []}, "nearest_atoms": ["P -0.93 0.99 1.23", "Si 0.66 -1.91 2.12", "P -0.04 1.66 -0.77", "P 1.74 -0.56 0.59", "P -1.28 -1.16 1.12", "P -3.12 1.44 0.94", "P 0.43 -3.70 0.65", "P 1.72 3.00 -0.74", "P -1.50 4.14 0.91", "P 3.53 0.55 1.15"], "next_states_found": [{"higher_by_eV": {"HSE06": 0.36}, "net_spin_μB": 0, "structure": "One Si lies 1.35 Å beyond the sheet's outer plane of atoms, in a hollow, with 3 P at 2.29, 2.31 and 2.49 Å. The sheet bends by 0.2 Å across the cell."}, {"higher_by_eV": {"HSE06": 0.37}, "net_spin_μB": 0, "structure": "One Si lies 1.48 Å beyond the sheet's outer plane of atoms, bridging two atoms, with 2 P at 2.26 Å. The sheet bends by 0.2 Å across the cell."}]}], "lowest_neutral_shapes_of_the_search": [{"method": "r²SCAN+rVV10, roughly, in the small cell", "above_the_lowest_eV": 0.0, "net_spin_μB": 0, "structure": "One P lies 0.28 Å outwards and 1.22 Å sideways from a site of P, with 3 P at 2.20, 2.25 and 2.31 Å. From it, that site's other neighbours are 1 P at 3.23 Å. One Si lies 1.26 Å beyond the sheet's outer plane of atoms, in a hollow, with 3 P at 2.30 (×2) and 2.33 Å. Of the host's atoms, these have drawn apart: P–P from 2.21 to 3.22 Å. The sheet bends by 0.3 Å across the cell."}, {"method": "r²SCAN+rVV10, roughly, in the small cell", "above_the_lowest_eV": 0.19, "net_spin_μB": 0, "structure": "One Si lies 1.35 Å beyond the sheet's outer plane of atoms, with 3 P at 2.29 (×2) and 2.55 Å. The sheet bends by 0.2 Å across the cell."}, {"method": "r²SCAN+rVV10, roughly, in the small cell", "above_the_lowest_eV": 0.2, "net_spin_μB": 0, "structure": "One Si lies 1.46 Å beyond the sheet's outer plane of atoms, bridging two atoms, with 2 P at 2.26 Å. The sheet bends by 0.2 Å across the cell."}, {"method": "r²SCAN+rVV10, roughly, in the small cell", "above_the_lowest_eV": 0.58, "net_spin_μB": 0, "structure": "One Si lies 1.40 Å beyond the sheet's outer plane of atoms, in a hollow, with 3 P at 2.29 (×2) and 2.34 Å. Of the host's atoms, these have drawn apart: P–P from 2.21 to 3.44 Å."}], "run_times": ["r²SCAN+rVV10 single point in our DFT code (48 atoms): 12 s on 4 vCPUs (AMD EPYC).", "r²SCAN+rVV10 rough relaxations of the search, up to eight in turn, in our DFT code, 14 runs (49 atoms): 174 to 711 s each on 4 vCPUs (AMD EPYC 9755).", "relaxations with a learned potential, and not DFT (49 atoms): 8 s on one shared H100.", "relaxations with the learned potential PET-MAD, and not DFT (49 atoms): 109 s on 16 vCPUs (Intel Xeon).", "r²SCAN+rVV10 single point in our DFT code, 4 runs (144 to 145 atoms): 32 to 149 s each on 16 vCPUs (AMD EPYC, AMD EPYC 9755, Intel Xeon 6975P-C).", "r²SCAN+rVV10 relaxation in our DFT code, 13 runs (145 atoms): 124 to 698 s each on 16 vCPUs (AMD EPYC 9755, Intel Xeon 6975P-C, Intel Xeon Platinum 8259CL).", "HSE06 single point in our DFT code (144 atoms): 13 s on one H200.", "HSE06 relaxation in our DFT code, 12 runs (145 atoms): 12 to 35 s each on one H100.", "HSE06 search for a lower electronic state in our DFT code, 3 runs (145 atoms): 29 to 34 s each on one H100.", "r²SCAN+rVV10 search for a lower electronic state in our DFT code, 2 runs (145 atoms): 166 to 265 s each on 16 vCPUs (Intel Xeon 6975P-C).", "screened hybrid single point in our DFT code (144 atoms): 35 s on one H200.", "screened hybrid single point with a search for a lower electronic state in our DFT code, 3 runs (145 atoms): 40 to 85 s each on one H100.", "rev-vdW-DF2 single point in our DFT code (144 atoms): 20 s on 16 vCPUs (AMD EPYC).", "rev-vdW-DF2 relaxation with a search for a lower electronic state in our DFT code, 3 runs (145 atoms): 138 to 380 s each on 16 vCPUs (AMD EPYC 9755).", "r²SCAN+rVV10 spin–orbit single point in our DFT code (144 atoms): 10 s on one H100.", "r²SCAN+rVV10 spin–orbit single point with a search for a lower electronic state in our DFT code, 2 runs (145 atoms): 12 to 27 s each on one H100."]}